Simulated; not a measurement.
{"formula": "KHTeOF4", "space_group": "P2_1", "property": "surface energy and band edges", "of": {"face": "(1 0 0)", "termination": "F, with KF at 0.40 Å beneath it as cut"}, "method": {"name": "r²SCAN on a slab", "program": "dft"}, "notes": ["The slab is bare and stoichiometric. A learned potential (PET-OMat) chose its cut and starting positions, from which r²SCAN relaxed it, with its middle held.", "The values leave out spin–orbit coupling.", "The remaining notes are on the crystal's structure and ground state.", "The gap of a halide in r²SCAN is typically 25 to 35% too narrow, by our tests."], "caution": "Some of these results are doubtful; see the notes after them.", "values": {"surface_energy_J_per_m2": null, "ionisation_energy_eV": null, "electron_affinity_eV": null}, "structure": {"cell": {"a": 4.965, "b": 6.824, "c": 7.575, "beta": 105.94}, "sites": [["K", "2a", 0.1686, 0, 0.2911], ["H", "2a", 0.25, 0.4582, 0.3713], ["Te", "2a", 0.4436, 0.9358, 0.8294], ["O", "2a", 0.4304, 0.393, 0.3844], ["F", "2a", 0.0866, 0.0158, 0.6321], ["F", "2a", 0.1722, 0.3418, 0.0387], ["F", "2a", 0.3389, 0.6509, 0.7809], ["F", "2a", 0.4009, 0.7038, 0.179]], "relaxed_in": "r²SCAN", "starting_structure": "a calculated one from the Materials Project", "slab": {"atoms": 48, "thickness_A": 14.3, "surface_cell": {"a": 6.82, "b": 7.57, "gamma": 90.0}}}, "ground_state": {"method": "r²SCAN", "program": "dft", "energy_above_hull_meV_per_atom": 0, "magnetic_order": "none"}, "notes_on_the_results": {"notes": ["More than 3.5 Å below the face, neighbouring atoms move 1.1 Å against each other as the slab relaxes, so it may no longer be a piece of this crystal. So its figures are unreliable, and none is given as a value.", "The cut breaks 7.7 K–F (2.64 to 2.82 Å) bonds per nm², besides 3.9 H–F (1.71 Å) contacts, for the two new faces together.", "The remaining notes are on the crystal's structure and ground state.", "The crystal's relaxation moved far from the starting structure."], "on_the_method": {"known_error": "None applies, since it gives no value."}}, "run_times": {"this_property": ["The learned potential PET-OMat, first guess at the structure, which DFT may not use (16 atoms): 17 s on 4 vCPUs (AMD EPYC).", "The learned potential PET-OMat, screening and relaxations of candidate slabs, 3 runs (at most 128 atoms): from 2.9 min (1 face) to 10 min (14 faces) on 16 vCPUs (AMD EPYC), summing to 16 min.", "r²SCAN relaxation in a fixed cell, 9 runs (cell with vacuum): from 20 s (32 atoms, 12 k-points, 6 steps) to 86 s (80 atoms, 9 k-points, 11 steps) on 16 vCPUs (AMD EPYC), summing to 6.8 min.", "r²SCAN single point, 8 runs (cell with vacuum): from 12 s (32 atoms, 15 k-points) to 30 s (80 atoms, 9 k-points) on 16 vCPUs (AMD EPYC), summing to 2.8 min.", "r²SCAN single point, 8 runs: from 14 s (16 atoms, 54 k-points) to 42 s (48 atoms, 4 k-points, cell with vacuum) on 4 vCPUs (AMD EPYC), summing to 3.4 min.", "r²SCAN single point with band energies, 4 runs (cell with vacuum): from 38 s (48 atoms, 15 k-points, bands at 22 k-points) to 76 s (80 atoms, 9 k-points, bands at 16 k-points) on 16 vCPUs (AMD EPYC), summing to 3.8 min.", "r²SCAN single point with band energies, 2 runs (16 atoms, bands at 1 k-point): 9 s (24 k-points) and 13 s (36 k-points) on 4 vCPUs (AMD EPYC).", "HSE06 single point with band energies (16 atoms, 24 k-points, bands at 5 k-points): 20 s on 16 vCPUs (AMD EPYC).", "HSE06 single point, 4 runs (cell with vacuum): from 33 s (32 atoms, 6 k-points) to 52 s (48 atoms, 4 k-points) on 16 vCPUs (AMD EPYC), summing to 2.8 min.", "Together these used 9.1 vCPU-hours.", "These runs were for 5 cuts of its faces together."]}}